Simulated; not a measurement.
{"formula": "NaPuI4", "space_group": "C2/m", "property": "Bader charges", "method": {"name": "r²SCAN+rVV10, with Bader's analysis of the density", "program": "our DFT code", "known_error": "In our tests on over 100 crystals, our DFT code's and VASP's mean charges of an element differed by 0.01 e in the median, and by about 0.3 e at most, in perchlorates, where our DFT code's match a calculation with all the electrons."}, "notes": ["A Bader charge is not an oxidation state: in a salt it's usually smaller, and in an alloy it also counts how the atoms share the space.", "Our own script averages the atoms' charges, and gives any maximum of the density on a bond between two like atoms of a non-metal or metalloid to those atoms.", "The values leave out spin–orbit coupling.", "The remaining notes are on the crystal's structure and ground state.", "A partly filled 5f shell has several states in r²SCAN, and a calculation can end in one that is up to 0.1 eV per atom above the lowest, with another gap and another ranking of the magnetic orders.", "r²SCAN puts the filled 5f levels of plutonium too high and the empty ones too low, so the real gap may be much wider than r²SCAN's, as it was by 1.5 to 2 eV in our tests of three dioxides.", "With spin–orbit coupling a gap in r²SCAN+rVV10 is usually too narrow, so it needn't be nearer the real one than the gap without.", "r²SCAN+rVV10 can choose the wrong magnetic order, or give one to a crystal that really has none."], "caution": "The crystal's structure or ground state is in some doubt; see the notes after the results.", "values": {"mean_charges_e": {"Na": 0.86, "Pu": 1.76, "I": -0.66}, "mean_basin_volumes_Å3": {"Na": 10.0, "Pu": 22.8, "I": 52.3}}, "structure": {"cell": {"a": 14.148, "b": 4.548, "c": 7.74, "beta": 100.3}, "sites": [["Na", "2a", 0, 0, 0], ["Pu", "2d", 0, 0.5, 0.5], ["I", "4i", 0.1287, 0, 0.385], ["I", "4i", 0.3749, 0, 0.1353]], "relaxed_in": "r²SCAN+rVV10", "starting_structure": "a calculated one from the Alexandria database"}, "ground_state": {"method": "r²SCAN+rVV10", "program": "our DFT code", "energy_above_hull_meV_per_atom": 19, "magnetic_order": "antiferromagnetic"}, "notes_on_the_results": {"notes": ["The remaining notes are on the crystal's structure and ground state.", "The ground state's moments on plutonium are the spins alone, without the orbital moments that spin–orbit coupling brings. The real moments on plutonium, and their order, may be quite different, or they may vanish."]}, "run_times": {"this_property": ["Our DFT code, r²SCAN+rVV10 single point with Bader charges (12 atoms, 96 k-points, spin-polarised): 18 min on 16 vCPUs (Intel Xeon)."]}}